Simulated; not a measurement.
{"formula": "Y4CoNi3", "space_group": "Pmm2", "property": "altermagnetism and spin splitting", "method": {"name": "r²SCAN", "program": "dft", "known_error": "Its classing of a given order agreed with a second analysis for all 137 antiferromagnets in our tests, so it is as sure as the calculated order and structure."}, "notes": ["The remaining notes are on the crystal's structure and ground state.", "r²SCAN puts the magnetic metals Cr, Fe and Co too low in energy beside many of their compounds, so one that has been made can seem unstable, most of all where that element is among its competing phases.", "r²SCAN can give a metal moments that are too large, or that the real one lacks, and can choose the wrong order."], "values": {"is_altermagnet": false, "largest_spin_moment_within_a_sphere_μB": 1.52}, "structure": {"cell": {"a": 3.838, "b": 3.944, "c": 10.788}, "sites": [["Y", "1a", 0, 0, 0], ["Y", "1b", 0, 0.5, 0.2755], ["Y", "1c", 0.5, 0, 0.4954], ["Y", "1d", 0.5, 0.5, 0.7811], ["Co", "1a", 0, 0, 0.6979], ["Ni", "1b", 0, 0.5, 0.5695], ["Ni", "1c", 0.5, 0, 0.2056], ["Ni", "1d", 0.5, 0.5, 0.0724]], "relaxed_in": "r²SCAN", "starting_structure": "a calculated one from the Alexandria database"}, "ground_state": {"method": "r²SCAN", "program": "dft", "energy_above_hull_meV_per_atom": 28, "magnetic_order": "antiferromagnetic"}, "notes_on_the_results": {"notes": ["In the calculated order, spins are parallel out to 8.77 Å, and opposed in all of the Co–Co pairs at 10.79 Å and in none at 11.01 Å. The real crystal's pattern can be another.", "It isn't an altermagnet, since a translation takes one spin's atoms to the other's, which makes the two spins' bands the same at every k-point. None of the orders that were searched is one."]}}